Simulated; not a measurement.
{"material": "amorphous SiO₂/largely crystalline HfO₂ with an oxide layer of 50% Ga and 50% Sr", "family": "dipole layers between amorphous silica and largely crystalline hafnia", "design": {"dopant": "Sr", "codopant": "Ga", "share": 50}, "added_cations_1e14_per_cm2": {"Ga": 3.63, "Sr": 3.63}, "method": "Learned potentials made this structure. NEP89 quenched the two films, and PET-MAD relaxed them, and then, with every mass set to 25 u, melted the middle of the stack at 5000 K, held it at 3200 K for 4.5 ps, cooled it to 1400 K in 9 ps and then to 100 K, and relaxed it. r²SCAN at 500 eV (PAW, Γ point, dipole correction) then relaxed it for up to 12 steps, towards 0.12 eV/Å. Atoms tagged 0 stayed where the potentials put them, and those tagged 2 moved as one body. The undoped stacks' and crystalline oxides' values were calculated beforehand in the DFT code, with the same PAW files. A threshold shift is the vacuum step of a blank, which is the same stack with a layer of HfO₂, less this stack's.", "check_against_measurements": "This method missed its check: for six elements, differences between mean shifts were 0.32 V off, where 0.25 was allowed and predicting no change gives 0.44. That supports a large change's direction, and not its size. The other quantities are unchecked. No measured shift was compared for Ga. Measured with Sr alone, in other stacks: the most negative of five caps of unknown dose (Kirsch et al., Applied Physics Letters, 2008), whose shifts were 0.25 to 0.6 V in size (Sivasubramani et al., VLSI Symposium 2007).", "limits": "There is no silicon channel, gate metal or fixed charge, and the layer was put at the interface by hand. The potentials have no explicit long-range electrostatics. PET-MAD's energies favour large dipoles more than r²SCAN's do, so it probably exaggerates differences between layers. The slab's free faces can set its gap. The melt's height is fixed by an assumed volume for each oxide, which the added thickness mostly repeats.", "note": "This is one small glass. Its step scatters from glass to glass by 0.6 to 1.2 V, depending on the layer, so only the mean of many is a prediction. A state's shares are as the DFT code divides it among the atoms, and another division would give other shares.", "zero_of_the_shifts": "The blank only adds HfO₂ to HfO₂, which should shift nothing, yet its vacuum step lies 0.26 ± 0.05 V from that of the stack with no layer, for an unknown cause. So the zero of these shifts is unsure by about that much, and those from the blank were mostly more negative than the measured ones.", "threshold_shift_of_all_cells_V": {"mean": -0.615, "standard_error": 0.08, "cells": 128, "mean_from_the_stack_with_no_layer": -0.35}, "r2SCAN": {"vacuum_step_hafnia_less_silica_eV": 0.651, "slab_gap_eV": 3.438, "highest_filled_state_shares": {"O": 0.95, "Si": 0.0, "Hf": 0.04, "Sr": 0.0, "Ga": 0.0}, "lowest_empty_state_shares": {"O": 0.67, "Si": 0.21, "Hf": 0.02, "Sr": 0.02, "Ga": 0.07}, "threshold_shift_V": -1.881, "largest_force_left_eV_per_angstrom": 1.647, "dopants": {"Ga": {"effective_coordination_number": 3.66, "oxygen_bond_angstrom": 1.828, "share_of_its_oxygens_on_Si": 0.23, "share_of_its_oxygens_on_Hf": 0.62}, "Sr": {"effective_coordination_number": 5.34, "oxygen_bond_angstrom": 2.526, "share_of_its_oxygens_on_Si": 0.38, "share_of_its_oxygens_on_Hf": 0.57}}, "Si_O_Si_bridges": 45, "oxygens_on_one_Si": 6, "O_O_bonds": 0}, "structure_from_the_learned_potentials": {"cell_angstrom": [10.5, 10.5, 29.0], "elements": "O Si O O Si Si O O O O O Si O Si O Si O O Si O O O O Si Si O Si O Si O Si O O O Si Si O O Si O O O Si O Si O Si Si Si O O O Si Si O O O Si O O O O O O O Si O O O O O O O O O Hf Hf O O O O O O O O Hf O O O O O O O Hf O O O O O O Hf Hf O O O O Hf O Hf Hf O O O Hf Hf O O O O Hf O O O Hf O Hf O O O Hf Hf Hf O Hf O Hf O Hf Hf Hf Hf O O Hf Sr O O O O O Sr O O O Sr O Ga Ga Ga Ga Sr O", "tags": "100000110010011000101101101111001010101110010001001100001110001000001010212211122222122112221212211112211111122111121221112122222222221111221111111111111111111111", "positions_angstrom": [[8.523, 9.225, 9.73], [5.124, 1.172, 6.335], [5.323, 3.706, 8.673], [8.865, 1.651, 6.037], [7.66, 2.62, 6.556], [10.136, 1.412, 7.008], [7.934, 1.007, 12.395], [3.764, 2.672, 11.497], [8.237, 4.099, 6.304], [4.528, 6.225, 8.679], [1.612, 6.534, 14.305], [8.641, 9.618, 8.164], [7.549, 8.554, 5.313], [3.904, 1.121, 11.824], [2.069, 4.4, 12.42], [0.167, 6.698, 8.699], [8.772, 8.165, 7.462], [3.753, 8.69, 9.14], [2.902, 10.018, 9.524], [9.89, 0.076, 7.886], [9.622, 4.51, 10.352], [5.304, 0.794, 12.552], [0.75, 8.021, 7.902], [9.537, 5.958, 11.183], [1.433, 10.124, 12.177], [2.434, 0.303, 8.198], [7.489, 8.302, 10.593], [8.182, 6.924, 11.174], [2.514, 3.647, 11.118], [3.274, 4.673, 10.09], [5.025, 7.752, 8.723], [9.002, 6.321, 5.494], [6.372, 1.518, 10.296], [10.246, 2.674, 8.036], [9.422, 1.559, 12.09], [6.013, 2.256, 8.869], [10.494, 0.35, 12.426], [3.163, 4.462, 7.275], [10.283, 3.082, 9.698], [0.127, 4.646, 15.084], [6.796, 9.414, 11.563], [3.552, 1.296, 5.954], [1.809, 5.321, 6.973], [2.589, 0.685, 12.657], [9.44, 5.14, 6.522], [1.423, 5.681, 8.526], [2.34, 0.419, 6.588], [0.08, 6.094, 14.297], [8.935, 7.883, 5.854], [7.305, 10.165, 7.44], [1.68, 9.716, 10.583], [9.573, 2.818, 13.056], [4.047, 4.688, 8.667], [1.264, 8.144, 6.353], [5.156, 1.198, 7.972], [0.493, 4.634, 6.252], [6.236, 7.774, 9.75], [6.613, 0.552, 11.616], [9.506, 1.908, 10.503], [9.471, 5.82, 8.0], [0.996, 1.225, 6.183], [10.416, 8.448, 5.45], [10.054, 5.863, 12.702], [2.024, 6.709, 6.107], [6.22, 2.295, 5.844], [6.49, 9.203, 6.392], [7.465, 2.416, 8.161], [5.609, 8.139, 7.247], [0.047, 6.93, 10.295], [2.268, 9.375, 6.066], [1.338, 2.975, 10.186], [5.518, 10.246, 5.657], [4.377, 5.108, 23.637], [2.984, 5.087, 19.88], [6.862, 10.357, 21.87], [8.336, 3.358, 23.256], [6.755, 8.58, 18.211], [8.165, 8.558, 19.741], [2.765, 6.782, 17.985], [1.612, 3.354, 21.871], [4.379, 8.606, 23.634], [6.859, 3.358, 21.874], [9.584, 3.366, 21.669], [4.38, 1.607, 23.634], [0.296, 6.81, 18.032], [5.747, 5.108, 22.164], [4.337, 10.359, 21.677], [8.146, 7.044, 17.698], [5.47, 5.141, 20.132], [1.612, 6.854, 21.873], [1.937, 1.602, 23.684], [9.632, 1.61, 23.623], [5.429, 1.573, 19.972], [0.498, 5.105, 22.156], [5.528, 8.687, 19.967], [7.191, 8.609, 23.685], [1.936, 5.102, 23.686], [8.77, 1.917, 15.869], [5.642, 3.694, 18.022], [1.781, 8.921, 16.173], [9.024, 3.495, 14.863], [0.501, 8.603, 22.154], [4.333, 6.86, 21.678], [6.751, 7.978, 15.677], [8.234, 4.98, 19.281], [7.736, 4.906, 15.387], [4.204, 10.408, 19.574], [2.962, 1.744, 19.667], [3.518, 0.181, 16.277], [0.502, 1.604, 22.153], [7.192, 1.606, 23.684], [5.609, 6.769, 18.14], [3.943, 0.368, 10.398], [9.24, 10.375, 19.429], [1.488, 1.71, 18.274], [1.937, 8.606, 23.684], [0.222, 8.554, 19.939], [6.861, 6.857, 21.874], [1.614, 10.355, 21.868], [1.553, 5.136, 18.486], [2.715, 10.401, 18.139], [9.572, 7.17, 14.976], [9.63, 5.11, 23.63], [9.397, 3.285, 19.602], [9.632, 8.606, 23.625], [8.338, 6.856, 23.258], [4.332, 3.363, 21.679], [9.584, 6.858, 21.669], [7.19, 5.107, 23.687], [3.082, 3.353, 23.263], [8.338, 10.356, 23.254], [5.749, 1.607, 22.163], [9.588, 10.358, 21.669], [3.084, 10.354, 23.26], [0.224, 10.386, 18.072], [4.238, 3.362, 19.493], [2.996, 8.585, 19.765], [4.12, 6.861, 19.564], [3.084, 6.853, 23.263], [5.75, 8.608, 22.162], [1.573, 8.533, 18.285], [0.211, 5.154, 20.05], [0.238, 1.615, 20.02], [9.374, 6.878, 19.452], [9.964, 10.249, 15.832], [2.734, 3.542, 17.823], [8.076, 10.028, 17.683], [5.188, 10.033, 17.711], [0.208, 3.422, 18.081], [4.067, 9.355, 14.866], [2.826, 3.401, 15.288], [8.28, 1.704, 19.272], [1.616, 8.806, 13.055], [4.514, 1.746, 15.843], [6.678, 1.614, 17.279], [4.061, 7.018, 13.879], [8.068, 6.632, 15.898], [6.535, 5.184, 18.589], [2.489, 8.141, 14.648], [5.268, 7.978, 14.74], [2.542, 6.661, 11.954], [1.787, 1.375, 16.204]]}, "structure_after_r2SCAN": {"cell_angstrom": [10.5, 10.5, 29.0], "elements": "O Si O O Si Si O O O O O Si O Si O Si O O Si O O O O Si Si O Si O Si O Si O O O Si Si O O Si O O O Si O Si O Si Si Si O O O Si Si O O O Si O O O O O O O Si O O O O O O O O O Hf Hf O O O O O O O O Hf O O O O O O O Hf O O O O O O Hf Hf O O O O Hf O Hf Hf O O O Hf Hf O O O O Hf O O O Hf O Hf O O O Hf Hf Hf O Hf O Hf O Hf Hf Hf Hf O O Hf Sr O O O O O Sr O O O Sr O Ga Ga Ga Ga Sr O", "tags": "100000110010011000101101101111001010101110010001001100001110001000001010212211122222122112221212211112211111122111121221112122222222221111221111111111111111111111", "positions_angstrom": [[8.52, 9.236, 9.726], [5.124, 1.172, 6.335], [5.323, 3.706, 8.673], [8.865, 1.651, 6.037], [7.66, 2.62, 6.556], [10.136, 1.412, 7.008], [7.872, 1.1, 12.445], [3.523, 2.583, 11.682], [8.237, 4.099, 6.304], [4.528, 6.225, 8.679], [1.579, 6.501, 14.015], [8.641, 9.618, 8.164], [7.549, 8.554, 5.313], [3.784, 1.036, 11.952], [1.882, 4.49, 12.254], [0.167, 6.698, 8.699], [8.772, 8.165, 7.462], [3.753, 8.69, 9.14], [2.907, 10.034, 9.519], [9.89, 0.076, 7.886], [9.554, 4.526, 10.245], [5.249, 0.741, 12.573], [0.75, 8.021, 7.902], [9.438, 5.941, 11.109], [1.232, 10.073, 11.996], [2.434, 0.303, 8.198], [7.467, 8.337, 10.597], [8.119, 6.933, 11.138], [2.406, 3.596, 11.09], [3.258, 4.527, 10.044], [5.025, 7.752, 8.723], [9.002, 6.321, 5.494], [6.325, 1.56, 10.315], [10.246, 2.674, 8.036], [9.362, 1.684, 12.118], [6.013, 2.256, 8.869], [10.379, 0.395, 12.29], [3.163, 4.462, 7.275], [10.204, 3.077, 9.686], [-0.032, 5.03, 15.183], [6.802, 9.475, 11.546], [3.552, 1.296, 5.954], [1.809, 5.321, 6.973], [2.489, 0.402, 12.713], [9.44, 5.14, 6.522], [1.423, 5.681, 8.526], [2.34, 0.419, 6.588], [-0.041, 6.25, 14.09], [8.935, 7.883, 5.854], [7.305, 10.165, 7.44], [1.568, 9.812, 10.406], [9.679, 2.888, 13.106], [4.047, 4.688, 8.667], [1.264, 8.144, 6.353], [5.156, 1.198, 7.972], [0.493, 4.634, 6.252], [6.236, 7.827, 9.725], [6.578, 0.601, 11.64], [9.347, 1.986, 10.507], [9.471, 5.82, 8.0], [0.996, 1.225, 6.183], [10.416, 8.448, 5.45], [9.967, 5.741, 12.584], [2.024, 6.709, 6.107], [6.22, 2.295, 5.844], [6.49, 9.203, 6.392], [7.465, 2.416, 8.161], [5.609, 8.139, 7.247], [-0.034, 6.945, 10.261], [2.268, 9.375, 6.066], [1.253, 2.903, 10.159], [5.518, 10.246, 5.657], [3.433, 5.349, 22.754], [2.033, 5.377, 18.939], [5.917, 10.598, 20.987], [7.392, 3.598, 22.374], [5.846, 8.812, 17.472], [7.239, 8.791, 18.967], [1.852, 7.035, 17.04], [0.667, 3.595, 20.988], [3.435, 8.847, 22.751], [5.914, 3.599, 20.991], [8.64, 3.607, 20.786], [3.435, 1.848, 22.751], [-0.617, 7.103, 17.198], [4.802, 5.349, 21.281], [3.392, 10.6, 20.794], [7.294, 7.337, 16.862], [4.536, 5.374, 19.222], [0.667, 7.095, 20.99], [0.993, 1.843, 22.801], [8.687, 1.85, 22.74], [4.509, 1.855, 19.09], [-0.446, 5.346, 21.273], [4.585, 8.887, 19.132], [6.247, 8.849, 22.802], [0.992, 5.343, 22.803], [7.862, 1.983, 15.273], [4.583, 3.972, 17.046], [1.002, 9.273, 15.368], [8.884, 3.593, 14.931], [-0.443, 8.844, 21.271], [3.389, 7.1, 20.796], [6.631, 8.242, 14.482], [7.285, 5.172, 18.314], [7.563, 5.12, 14.723], [3.306, 10.68, 18.731], [2.036, 1.942, 18.879], [2.724, 0.347, 15.444], [-0.443, 1.844, 21.27], [6.248, 1.847, 22.801], [4.724, 7.029, 17.22], [3.886, 0.37, 10.466], [8.359, 10.601, 18.577], [0.628, 1.873, 17.41], [0.993, 8.846, 22.802], [-0.718, 8.82, 19.08], [5.916, 7.098, 20.992], [0.67, 10.596, 20.985], [0.613, 5.396, 17.487], [1.858, 10.664, 17.284], [9.394, 7.418, 14.473], [8.686, 5.35, 22.747], [8.439, 3.494, 18.736], [8.687, 8.847, 22.742], [7.393, 7.096, 22.375], [3.387, 3.604, 20.796], [8.64, 7.099, 20.786], [6.245, 5.348, 22.804], [2.138, 3.594, 22.38], [7.393, 10.597, 22.372], [4.804, 1.848, 21.28], [8.643, 10.599, 20.786], [2.14, 10.594, 22.377], [-0.67, 10.578, 17.176], [3.261, 3.606, 18.648], [2.066, 8.812, 18.885], [3.185, 7.096, 18.665], [2.139, 7.094, 22.38], [4.805, 8.849, 21.279], [0.659, 8.815, 17.445], [-0.716, 5.332, 19.092], [-0.688, 1.86, 19.122], [8.46, 7.113, 18.609], [8.779, 10.26, 14.99], [1.768, 3.706, 17.104], [7.167, 10.241, 16.893], [4.342, 10.309, 16.952], [-0.873, 3.52, 17.062], [3.631, 9.04, 14.648], [2.481, 3.742, 14.714], [7.332, 1.915, 18.497], [1.224, 8.617, 12.615], [3.86, 1.782, 14.897], [5.804, 1.835, 16.484], [4.211, 7.203, 12.553], [7.71, 6.872, 15.132], [5.577, 5.399, 17.657], [2.015, 8.209, 14.287], [5.06, 8.113, 13.753], [2.367, 6.688, 11.435], [1.103, 1.714, 15.403]]}, "run_times": ["melt and quench of 2 cells with the learned potential PET-MAD, 64 runs (162 atoms): 2,303 to 5,479 s each on 4 vCPUs (AMD EPYC, Intel Xeon).", "r²SCAN relaxation, 128 runs (162 atoms): 106 to 926 s each on 16 vCPUs (AMD EPYC, Intel Xeon).", "HSE06 single point, 4 runs (162 atoms): 407 to 569 s each on 16 vCPUs (AMD EPYC)."]}